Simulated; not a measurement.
{"material": "amorphous B₀.₈Ga₀.₂O₁.₅ on GaN", "family": "amorphous insulators on GaN and silicon carbide", "design": {"channel": "GaN", "host": "B", "guest": "Ga", "share": 0.2, "nitrogen": 0}, "what": "one periodic stack of amorphous B₀.₈Ga₀.₂O₁.₅ and GaN(0001), with two interfaces", "formula": "Ga131B43H18N120O90", "method": "Quenched from the melt with the learned potential PET-MAD, and partly relaxed in r²SCAN with the channel's inner planes held. The barriers use this stack's line-up, HSE06 edges for the channel, and dielectric-dependent PBE0 edges for the vibrating glass. The channel is two mirrored halves, whose backs are capped with hydrogen and face each other across a gap.", "check_against_measurements": {"summary": "Barriers for holes were compared with 18 photoemission values from three groups, mostly of simple oxides on GaN. A change of insulator within one group's values was 0.63 eV off, against 1.03 eV for predicting no change, but among the metal oxides alone it was hardly better than predicting no change. Barriers for electrons failed the same check (1.6 eV off, no better than no change), and oxynitrides, the interface's own dipole and the other properties are unchecked.", "properties": {"barrier for holes": {"bar": "missed, with an error in a change of 0.63 eV, where 0.5 was allowed and predicting no change gives 1.03", "least_change_taken_as_resolved": "0.65 eV"}}, "failed": {"barrier for electrons": "an error in a change of 1.63 eV, against a bar of 0.50 and 1.60 for predicting no change"}}, "known_limit": "Against 12 measured cases on GaN and SiC, ten of this method's conduction edges were within about 0.8 eV, as often high as low. MgO's was about 3 eV too low, and that of an oxide of Al and Ti 1.5 eV too high. So a change in the barrier for electrons between insulators was no better than predicting none.", "caveats": ["By our own rule, a cell is partly crystallised if its cations' strongest Bragg peak is over half a perfect crystal's. Glassy ones have 0.15 to 0.4 of it, and some lie between.", "The hybrid's gaps of these glasses can miss those of real films by about 2 eV either way. Silica's is 9.9 eV against a measured 8.9 (Afanas'ev and Stesmans, 2000), and MgO's barriers on GaN are 2.3 eV for holes and 0.1 for electrons, against a measured 1.2 and 2.8 (Supardan and colleagues, 2019)."], "quench_ps": 13.8, "partly_crystallised": false, "strongest_bragg_peak_of_the_cations": 0.174, "barriers_ev": {"electrons": 5.432, "holes": -0.067}, "r2scan_gap_at_one_k_point_ev": 0.107, "largest_force_left_ev_angstrom": 0.175, "structure_from_learned_potential": {"lattice_angstrom": [[9.567, 5.524, 0.0], [-9.567, 5.524, 0.0], [0.0, 0.0, 50.763]], "sites_fractional": [["Ga", 0.9977, 0.4981, 0.553], ["Ga", 0.1689, 0.8316, 0.5529], ["Ga", 0.9967, 0.9944, 0.5518], ["Ga", 0.1578, 0.3248, 0.5538], ["Ga", 0.3274, 0.6613, 0.552], ["Ga", 0.3306, 0.1637, 0.5463], ["Ga", 0.5006, 0.4955, 0.5535], ["Ga", 0.66, 0.8271, 0.5534], ["Ga", 0.4942, 0.9956, 0.5503], ["Ga", 0.6633, 0.3307, 0.5508], ["Ga", 0.8326, 0.666, 0.5525], ["Ga", 0.8282, 0.1646, 0.5534], ["N", 0.1636, 0.664, 0.5396], ["N", 0.3309, 0.9988, 0.5382], ["N", 0.1634, 0.1632, 0.54], ["N", 0.3291, 0.4907, 0.542], ["N", 0.4973, 0.8302, 0.5398], ["N", 0.4969, 0.33, 0.5388], ["N", 0.6632, 0.664, 0.5403], ["N", 0.8284, 0.9967, 0.5413], ["N", 0.6632, 0.1636, 0.5399], ["N", 0.8296, 0.498, 0.5401], ["N", 0.002, 0.8316, 0.54], ["N", 0.9955, 0.3281, 0.54], ["Ga", 0.1661, 0.6662, 0.5015], ["Ga", 0.3327, 0.9985, 0.5001], ["Ga", 0.1649, 0.1667, 0.5008], ["Ga", 0.3328, 0.4984, 0.5023], ["Ga", 0.5002, 0.8325, 0.5013], ["Ga", 0.5008, 0.3344, 0.5003], ["Ga", 0.6665, 0.6667, 0.5018], ["Ga", 0.832, 0.9996, 0.502], ["Ga", 0.667, 0.1665, 0.5012], ["Ga", 0.8339, 0.5006, 0.5015], ["Ga", 0.0007, 0.8329, 0.5016], ["Ga", 0.9993, 0.3328, 0.5017], ["N", 0.0, 0.5, 0.4889], ["N", 0.1667, 0.8333, 0.4889], ["N", 0.0, 0.0, 0.4889], ["N", 0.1667, 0.3333, 0.4889], ["N", 0.3333, 0.6667, 0.4889], ["N", 0.3333, 0.1667, 0.4889], ["N", 0.5, 0.5, 0.4889], ["N", 0.6667, 0.8333, 0.4889], ["N", 0.5, 0.0, 0.4889], ["N", 0.6667, 0.3333, 0.4889], ["N", 0.8333, 0.6667, 0.4889], ["N", 0.8333, 0.1667, 0.4889], ["Ga", 0.0, 0.5, 0.4504], ["Ga", 0.1667, 0.8333, 0.4504], ["Ga", 0.0, 0.0, 0.4504], ["Ga", 0.1667, 0.3333, 0.4504], ["Ga", 0.3333, 0.6667, 0.4504], ["Ga", 0.3333, 0.1667, 0.4504], ["Ga", 0.5, 0.5, 0.4504], ["Ga", 0.6667, 0.8333, 0.4504], ["Ga", 0.5, 0.0, 0.4504], ["Ga", 0.6667, 0.3333, 0.4504], ["Ga", 0.8333, 0.6667, 0.4504], ["Ga", 0.8333, 0.1667, 0.4504], ["N", 0.1667, 0.6667, 0.4378], ["N", 0.3333, 1.0, 0.4378], ["N", 0.1667, 0.1667, 0.4378], ["N", 0.3333, 0.5, 0.4378], ["N", 0.5, 0.8333, 0.4378], ["N", 0.5, 0.3333, 0.4378], ["N", 0.6667, 0.6667, 0.4378], ["N", 0.8333, 1.0, 0.4378], ["N", 0.6667, 0.1667, 0.4378], ["N", 0.8333, 0.5, 0.4378], ["N", 0.0, 0.8333, 0.4378], ["N", 1.0, 0.3333, 0.4378], ["Ga", 0.1667, 0.6667, 0.3992], ["Ga", 0.3333, 1.0, 0.3992], ["Ga", 0.1667, 0.1667, 0.3992], ["Ga", 0.3333, 0.5, 0.3992], ["Ga", 0.5, 0.8333, 0.3992], ["Ga", 0.5, 0.3333, 0.3992], ["Ga", 0.6667, 0.6667, 0.3992], ["Ga", 0.8333, 1.0, 0.3992], ["Ga", 0.6667, 0.1667, 0.3992], ["Ga", 0.8333, 0.5, 0.3992], ["Ga", 0.0, 0.8333, 0.3992], ["Ga", 1.0, 0.3333, 0.3992], ["N", 0.0, 0.5, 0.3866], ["N", 0.1667, 0.8333, 0.3866], ["N", 0.0, 0.0, 0.3866], ["N", 0.1667, 0.3333, 0.3866], ["N", 0.3333, 0.6667, 0.3866], ["N", 0.3333, 0.1667, 0.3866], ["N", 0.5, 0.5, 0.3866], ["N", 0.6667, 0.8333, 0.3866], ["N", 0.5, 0.0, 0.3866], ["N", 0.6667, 0.3333, 0.3866], ["N", 0.8333, 0.6667, 0.3866], ["N", 0.8333, 0.1667, 0.3866], ["Ga", 0.0, 0.5, 0.3481], ["Ga", 0.1667, 0.8333, 0.3481], ["Ga", 0.0, 0.0, 0.3481], ["Ga", 0.1667, 0.3333, 0.3481], ["Ga", 0.3333, 0.6667, 0.3481], ["Ga", 0.3333, 0.1667, 0.3481], ["Ga", 0.5, 0.5, 0.3481], ["Ga", 0.6667, 0.8333, 0.3481], ["Ga", 0.5, 0.0, 0.3481], ["Ga", 0.6667, 0.3333, 0.3481], ["Ga", 0.8333, 0.6667, 0.3481], ["Ga", 0.8333, 0.1667, 0.3481], ["N", 0.1667, 0.6667, 0.3355], ["N", 0.3333, 1.0, 0.3355], ["N", 0.1667, 0.1667, 0.3355], ["N", 0.3333, 0.5, 0.3355], ["N", 0.5, 0.8333, 0.3355], ["N", 0.5, 0.3333, 0.3355], ["N", 0.6667, 0.6667, 0.3355], ["N", 0.8333, 1.0, 0.3355], ["N", 0.6667, 0.1667, 0.3355], ["N", 0.8333, 0.5, 0.3355], ["N", 0.0, 0.8333, 0.3355], ["N", 1.0, 0.3333, 0.3355], ["H", 0.3333, 1.0, 0.3154], ["H", 0.1667, 0.1667, 0.3154], ["H", 0.3333, 0.5, 0.3154], ["H", 0.5, 0.8333, 0.3154], ["H", 0.6667, 0.6667, 0.3154], ["H", 0.6667, 0.1667, 0.3154], ["H", 0.8333, 0.5, 0.3154], ["H", 0.0, 0.8333, 0.3154], ["H", 1.0, 0.3333, 0.3154], ["Ga", 0.9974, 0.4944, 0.9998], ["Ga", 0.1747, 0.836, 0.9996], ["Ga", 1.0, 0.9978, 0.0004], ["Ga", 0.1601, 0.3346, 0.9997], ["Ga", 0.3317, 0.6643, 0.0002], ["Ga", 0.3335, 0.1695, 0.0067], ["Ga", 0.4997, 0.504, 0.0002], ["Ga", 0.6675, 0.8347, 0.9999], ["Ga", 0.4989, 0.9998, 0.0042], ["Ga", 0.6649, 0.3295, 0.9996], ["Ga", 0.8336, 0.669, 0.9991], ["Ga", 0.8258, 0.1644, 0.9997], ["N", 0.1664, 0.6655, 0.0119], ["N", 0.3329, 0.0033, 0.0145], ["N", 0.1649, 0.1684, 0.0119], ["N", 0.3303, 0.4985, 0.0129], ["N", 0.4973, 0.8308, 0.0129], ["N", 0.5011, 0.3376, 0.012], ["N", 0.6697, 0.6681, 0.013], ["N", 0.8335, 0.0002, 0.0119], ["N", 0.6637, 0.1667, 0.015], ["N", 0.8313, 0.5004, 0.0107], ["N", 0.0045, 0.8314, 0.0119], ["N", 0.992, 0.327, 0.0135], ["Ga", 0.1668, 0.6662, 0.0509], ["Ga", 0.3328, 0.9989, 0.0528], ["Ga", 0.1646, 0.1672, 0.0517], ["Ga", 0.3328, 0.4999, 0.0512], ["Ga", 0.4998, 0.832, 0.0515], ["Ga", 0.5024, 0.3359, 0.0517], ["Ga", 0.6678, 0.6673, 0.0511], ["Ga", 0.8328, 0.0003, 0.0508], ["Ga", 0.6675, 0.1674, 0.0523], ["Ga", 0.8335, 0.5005, 0.0504], ["Ga", 0.0005, 0.8324, 0.0508], ["Ga", 0.9984, 0.3322, 0.0513], ["N", 0.0, 0.5, 0.0638], ["N", 0.1667, 0.8333, 0.0638], ["N", 0.0, 0.0, 0.0638], ["N", 0.1667, 0.3333, 0.0638], ["N", 0.3333, 0.6667, 0.0638], ["N", 0.3333, 0.1667, 0.0638], ["N", 0.5, 0.5, 0.0638], ["N", 0.6667, 0.8333, 0.0638], ["N", 0.5, 0.0, 0.0638], ["N", 0.6667, 0.3333, 0.0638], ["N", 0.8333, 0.6667, 0.0638], ["N", 0.8333, 0.1667, 0.0638], ["Ga", 0.0, 0.5, 0.1023], ["Ga", 0.1667, 0.8333, 0.1023], ["Ga", 0.0, 0.0, 0.1023], ["Ga", 0.1667, 0.3333, 0.1023], ["Ga", 0.3333, 0.6667, 0.1023], ["Ga", 0.3333, 0.1667, 0.1023], ["Ga", 0.5, 0.5, 0.1023], ["Ga", 0.6667, 0.8333, 0.1023], ["Ga", 0.5, 0.0, 0.1023], ["Ga", 0.6667, 0.3333, 0.1023], ["Ga", 0.8333, 0.6667, 0.1023], ["Ga", 0.8333, 0.1667, 0.1023], ["N", 0.1667, 0.6667, 0.1149], ["N", 0.3333, 1.0, 0.1149], ["N", 0.1667, 0.1667, 0.1149], ["N", 0.3333, 0.5, 0.1149], ["N", 0.5, 0.8333, 0.1149], ["N", 0.5, 0.3333, 0.1149], ["N", 0.6667, 0.6667, 0.1149], ["N", 0.8333, 1.0, 0.1149], ["N", 0.6667, 0.1667, 0.1149], ["N", 0.8333, 0.5, 0.1149], ["N", 0.0, 0.8333, 0.1149], ["N", 1.0, 0.3333, 0.1149], ["Ga", 0.1667, 0.6667, 0.1535], ["Ga", 0.3333, 1.0, 0.1535], ["Ga", 0.1667, 0.1667, 0.1535], ["Ga", 0.3333, 0.5, 0.1535], ["Ga", 0.5, 0.8333, 0.1535], ["Ga", 0.5, 0.3333, 0.1535], ["Ga", 0.6667, 0.6667, 0.1535], ["Ga", 0.8333, 1.0, 0.1535], ["Ga", 0.6667, 0.1667, 0.1535], ["Ga", 0.8333, 0.5, 0.1535], ["Ga", 0.0, 0.8333, 0.1535], ["Ga", 1.0, 0.3333, 0.1535], ["N", 0.0, 0.5, 0.1661], ["N", 0.1667, 0.8333, 0.1661], ["N", 0.0, 0.0, 0.1661], ["N", 0.1667, 0.3333, 0.1661], ["N", 0.3333, 0.6667, 0.1661], ["N", 0.3333, 0.1667, 0.1661], ["N", 0.5, 0.5, 0.1661], ["N", 0.6667, 0.8333, 0.1661], ["N", 0.5, 0.0, 0.1661], ["N", 0.6667, 0.3333, 0.1661], ["N", 0.8333, 0.6667, 0.1661], ["N", 0.8333, 0.1667, 0.1661], ["Ga", 0.0, 0.5, 0.2047], ["Ga", 0.1667, 0.8333, 0.2047], ["Ga", 0.0, 0.0, 0.2047], ["Ga", 0.1667, 0.3333, 0.2047], ["Ga", 0.3333, 0.6667, 0.2047], ["Ga", 0.3333, 0.1667, 0.2047], ["Ga", 0.5, 0.5, 0.2047], ["Ga", 0.6667, 0.8333, 0.2047], ["Ga", 0.5, 0.0, 0.2047], ["Ga", 0.6667, 0.3333, 0.2047], ["Ga", 0.8333, 0.6667, 0.2047], ["Ga", 0.8333, 0.1667, 0.2047], ["N", 0.1667, 0.6667, 0.2173], ["N", 0.3333, 1.0, 0.2173], ["N", 0.1667, 0.1667, 0.2173], ["N", 0.3333, 0.5, 0.2173], ["N", 0.5, 0.8333, 0.2173], ["N", 0.5, 0.3333, 0.2173], ["N", 0.6667, 0.6667, 0.2173], ["N", 0.8333, 1.0, 0.2173], ["N", 0.6667, 0.1667, 0.2173], ["N", 0.8333, 0.5, 0.2173], ["N", 0.0, 0.8333, 0.2173], ["N", 1.0, 0.3333, 0.2173], ["H", 0.3333, 1.0, 0.2374], ["H", 0.1667, 0.1667, 0.2374], ["H", 0.3333, 0.5, 0.2374], ["H", 0.5, 0.8333, 0.2374], ["H", 0.6667, 0.6667, 0.2374], ["H", 0.6667, 0.1667, 0.2374], ["H", 0.8333, 0.5, 0.2374], ["H", 0.0, 0.8333, 0.2374], ["H", 1.0, 0.3333, 0.2374], ["O", 0.7135, 0.9219, 0.6304], ["B", 0.4433, 0.0839, 0.6952], ["B", 0.5395, 0.0477, 0.875], ["B", 0.9667, 0.5337, 0.7856], ["O", 0.5702, 0.3407, 0.6922], ["O", 0.8384, 0.8218, 0.7875], ["O", 0.6305, 0.62, 0.8619], ["O", 0.0206, 0.4841, 0.9649], ["B", 0.7195, 0.7482, 0.803], ["B", 0.6105, 0.8176, 0.6144], ["O", 0.6746, 0.8273, 0.5905], ["O", 0.2486, 0.8654, 0.966], ["O", 0.2421, 0.5338, 0.7085], ["O", 0.9999, 0.4606, 0.7111], ["Ga", 0.0177, 0.3353, 0.8529], ["B", 0.4436, 0.079, 0.6401], ["O", 0.6327, 0.319, 0.5881], ["O", 0.2311, 0.166, 0.606], ["O", 0.6314, 0.7957, 0.9646], ["O", 0.7339, 0.5201, 0.7568], ["O", 0.2663, 0.2697, 0.6478], ["O", 0.7137, 0.4043, 0.8693], ["O", 0.6836, 0.119, 0.8762], ["O", 0.0311, 0.3764, 0.6376], ["Ga", 0.3993, 0.3378, 0.7481], ["O", 0.9762, 0.6261, 0.7674], ["B", 0.3094, 0.6423, 0.9361], ["O", 0.636, 0.2709, 0.965], ["O", 0.3339, 0.4606, 0.7538], ["B", 0.3689, 0.9417, 0.9527], ["O", 0.7613, 0.9197, 0.755], ["O", 0.7302, 0.5858, 0.9189], ["B", 0.6563, 0.2837, 0.6921], ["O", 0.7216, 0.228, 0.8238], ["B", 0.3055, 0.8715, 0.6726], ["O", 0.5845, 0.1432, 0.6973], ["B", 0.6404, 0.1516, 0.9632], ["O", 0.1562, 0.3597, 0.7867], ["O", 0.3508, 0.9505, 0.6263], ["O", 0.4664, 0.9163, 0.886], ["O", 0.7495, 0.1308, 0.966], ["Ga", 0.424, 0.5964, 0.718], ["O", 0.5894, 0.1246, 0.6378], ["O", 0.4991, 0.0217, 0.9665], ["O", 0.0991, 0.9813, 0.718], ["O", 0.9995, 0.4871, 0.588], ["B", 0.7895, 0.6911, 0.7162], ["B", 0.1198, 0.47, 0.7209], ["O", 0.0082, 0.0073, 0.761], ["O", 0.0937, 0.2645, 0.589], ["O", 0.1439, 0.3528, 0.9647], ["B", 0.408, 0.8654, 0.9092], ["O", 0.8036, 0.1827, 0.5908], ["O", 0.3799, 0.7346, 0.9169], ["O", 0.654, 0.6015, 0.8032], ["O", 0.0659, 0.1821, 0.6737], ["B", 0.6276, 0.4375, 0.5984], ["Ga", 0.6047, 0.2547, 0.8446], ["B", 0.7764, 0.0704, 0.8707], ["O", 0.2346, 0.1706, 0.739], ["O", 0.4872, 0.7267, 0.6248], ["O", 0.9698, 0.5746, 0.6738], ["O", 0.4187, 0.1906, 0.6334], ["B", 0.3466, 0.9375, 0.6], ["B", 0.8677, 0.6144, 0.7519], ["O", 0.9132, 0.62, 0.8706], ["B", 0.2019, 0.211, 0.6712], ["B", 0.9314, 0.8653, 0.9515], ["B", 0.095, 0.1473, 0.603], ["B", 0.0989, 0.6634, 0.6645], ["B", 0.492, 0.7984, 0.6793], ["O", 0.7246, 0.5166, 0.6168], ["O", 0.5366, 0.7408, 0.7405], ["O", 0.9989, 0.1029, 0.6281], ["B", 0.8074, 0.6584, 0.612], ["O", 0.8963, 0.8354, 0.9255], ["O", 0.3705, 0.8058, 0.6821], ["O", 0.3859, 0.0226, 0.6696], ["O", 0.8424, 0.4399, 0.7987], ["O", 0.8386, 0.0974, 0.661], ["O", 0.8998, 0.7021, 0.7308], ["B", 0.9731, 0.1393, 0.6539], ["O", 0.3804, 0.6711, 0.9618], ["O", 0.5034, 0.5435, 0.9649], ["O", 0.4814, 0.015, 0.5867], ["O", 0.7455, 0.7841, 0.7183], ["O", 0.729, 0.9315, 0.8702], ["O", 0.9634, 0.3109, 0.8146], ["B", 0.8542, 0.488, 0.8616], ["B", 0.8137, 0.696, 0.9326], ["B", 0.9236, 0.4645, 0.6907], ["O", 0.4879, 0.3007, 0.7724], ["O", 0.5706, 0.366, 0.823], ["O", 0.7934, 0.3519, 0.6879], ["B", 0.1522, 0.5033, 0.6369], ["O", 0.0831, 0.5259, 0.7915], ["O", 0.7219, 0.578, 0.6996], ["B", 0.5945, 0.4642, 0.7027], ["O", 0.3527, 0.0633, 0.7145], ["Ga", 0.9794, 0.3332, 0.6035], ["O", 0.004, 0.0141, 0.5881], ["O", 0.3796, 0.9464, 0.9262], ["B", 0.0997, 0.0452, 0.7409], ["O", 0.6085, 0.9224, 0.6715], ["O", 0.2657, 0.1805, 0.69], ["O", 0.9147, 0.4334, 0.8453], ["O", 0.0993, 0.4078, 0.7454], ["O", 0.1855, 0.4782, 0.8598], ["O", 0.4744, 0.1061, 0.8625], ["O", 0.4993, 0.6876, 0.6863], ["O", 0.5377, 0.474, 0.588], ["O", 0.3609, 0.6827, 0.5865], ["B", 0.2395, 0.0928, 0.7121], ["Ga", 0.7407, 0.5846, 0.8827], ["B", 0.2003, 0.4117, 0.7613], ["O", 0.1711, 0.6219, 0.6486], ["B", 0.0695, 0.3985, 0.7974], ["O", 0.413, 0.6765, 0.8563], ["B", 0.3656, 0.6393, 0.6107], ["O", 0.8395, 0.7577, 0.6308], ["O", 0.0035, 0.9818, 0.9647], ["O", 0.1875, 0.5265, 0.9329], ["B", 0.5151, 0.6701, 0.9622], ["Ga", 0.6393, 0.1671, 0.6045], ["O", 0.227, 0.8606, 0.5868], ["O", 0.3583, 0.4565, 0.8365], ["Ga", 0.87, 0.9123, 0.6133], ["O", 0.6718, 0.8096, 0.8193], ["B", 0.8698, 0.9167, 0.7675], ["B", 0.1115, 0.4473, 0.9547], ["Ga", 0.648, 0.4315, 0.7875], ["B", 0.3214, 0.5396, 0.8506], ["Ga", 0.6025, 0.7773, 0.853], ["B", 0.8467, 0.3444, 0.8193], ["O", 0.8547, 0.718, 0.9615], ["O", 0.1653, 0.8049, 0.6697], ["O", 0.9151, 0.1687, 0.8678], ["O", 0.2628, 0.5193, 0.6216], ["B", 0.6753, 0.8132, 0.7379], ["O", 0.8555, 0.7074, 0.5872], ["Ga", 0.536, 0.5051, 0.8319], ["B", 0.7153, 0.9816, 0.6555], ["B", 0.3076, 0.2081, 0.6293], ["O", 0.4867, 0.459, 0.7177]]}, "structure_after_r2scan": {"lattice_angstrom": [[9.567, 5.524, 0.0], [-9.567, 5.524, 0.0], [0.0, 0.0, 50.763]], "sites_fractional": [["Ga", 0.9997, 0.498, 0.5532], ["Ga", 0.1707, 0.8316, 0.5534], ["Ga", 0.9979, 0.9944, 0.5517], ["Ga", 0.1602, 0.3252, 0.5534], ["Ga", 0.3299, 0.6623, 0.5528], ["Ga", 0.3305, 0.1638, 0.5492], ["Ga", 0.5027, 0.4958, 0.5539], ["Ga", 0.6614, 0.8276, 0.5541], ["Ga", 0.4959, 0.9962, 0.5504], ["Ga", 0.6642, 0.3302, 0.5512], ["Ga", 0.8343, 0.6658, 0.5526], ["Ga", 0.8309, 0.1658, 0.5536], ["N", 0.1662, 0.6644, 0.5398], ["N", 0.332, 0.0006, 0.5386], ["N", 0.1649, 0.1632, 0.5397], ["N", 0.3316, 0.492, 0.5419], ["N", 0.4994, 0.8311, 0.5396], ["N", 0.4969, 0.3287, 0.5393], ["N", 0.6652, 0.6648, 0.5403], ["N", 0.8299, 0.9973, 0.5412], ["N", 0.6654, 0.1643, 0.5398], ["N", 0.8312, 0.4972, 0.5402], ["N", 0.0039, 0.8318, 0.54], ["N", 0.9975, 0.3282, 0.5398], ["Ga", 0.1666, 0.6664, 0.5018], ["Ga", 0.3327, 0.9995, 0.5007], ["Ga", 0.166, 0.1667, 0.5011], ["Ga", 0.3331, 0.4987, 0.5025], ["Ga", 0.5005, 0.8327, 0.5016], ["Ga", 0.5, 0.3335, 0.501], ["Ga", 0.6666, 0.6669, 0.502], ["Ga", 0.8321, 0.9997, 0.5023], ["Ga", 0.6672, 0.1666, 0.5014], ["Ga", 0.8339, 0.5004, 0.5018], ["Ga", 0.0011, 0.833, 0.5018], ["Ga", 0.9995, 0.3328, 0.5018], ["N", 0.0, 0.5, 0.4889], ["N", 0.1667, 0.8333, 0.4889], ["N", 0.0, 0.0, 0.4889], ["N", 0.1667, 0.3333, 0.4889], ["N", 0.3333, 0.6667, 0.4889], ["N", 0.3333, 0.1667, 0.4889], ["N", 0.5, 0.5, 0.4889], ["N", 0.6667, 0.8333, 0.4889], ["N", 0.5, 0.0, 0.4889], ["N", 0.6667, 0.3333, 0.4889], ["N", 0.8333, 0.6667, 0.4889], ["N", 0.8333, 0.1667, 0.4889], ["Ga", 0.0, 0.5, 0.4504], ["Ga", 0.1667, 0.8333, 0.4504], ["Ga", 0.0, 0.0, 0.4504], ["Ga", 0.1667, 0.3333, 0.4504], ["Ga", 0.3333, 0.6667, 0.4504], ["Ga", 0.3333, 0.1667, 0.4504], ["Ga", 0.5, 0.5, 0.4504], ["Ga", 0.6667, 0.8333, 0.4504], ["Ga", 0.5, 0.0, 0.4504], ["Ga", 0.6667, 0.3333, 0.4504], ["Ga", 0.8333, 0.6667, 0.4504], ["Ga", 0.8333, 0.1667, 0.4504], ["N", 0.1667, 0.6667, 0.4378], ["N", 0.3333, 1.0, 0.4378], ["N", 0.1667, 0.1667, 0.4378], ["N", 0.3333, 0.5, 0.4378], ["N", 0.5, 0.8333, 0.4378], ["N", 0.5, 0.3333, 0.4378], ["N", 0.6667, 0.6667, 0.4378], ["N", 0.8333, 1.0, 0.4378], ["N", 0.6667, 0.1667, 0.4378], ["N", 0.8333, 0.5, 0.4378], ["N", 0.0, 0.8333, 0.4378], ["N", 1.0, 0.3333, 0.4378], ["Ga", 0.1667, 0.6667, 0.3992], ["Ga", 0.3333, 1.0, 0.3992], ["Ga", 0.1667, 0.1667, 0.3992], ["Ga", 0.3333, 0.5, 0.3992], ["Ga", 0.5, 0.8333, 0.3992], ["Ga", 0.5, 0.3333, 0.3992], ["Ga", 0.6667, 0.6667, 0.3992], ["Ga", 0.8333, 1.0, 0.3992], ["Ga", 0.6667, 0.1667, 0.3992], ["Ga", 0.8333, 0.5, 0.3992], ["Ga", 0.0, 0.8333, 0.3992], ["Ga", 1.0, 0.3333, 0.3992], ["N", 0.0, 0.5, 0.3866], ["N", 0.1667, 0.8333, 0.3866], ["N", 0.0, 0.0, 0.3866], ["N", 0.1667, 0.3333, 0.3866], ["N", 0.3333, 0.6667, 0.3866], ["N", 0.3333, 0.1667, 0.3866], ["N", 0.5, 0.5, 0.3866], ["N", 0.6667, 0.8333, 0.3866], ["N", 0.5, 0.0, 0.3866], ["N", 0.6667, 0.3333, 0.3866], ["N", 0.8333, 0.6667, 0.3866], ["N", 0.8333, 0.1667, 0.3866], ["Ga", 0.0, 0.5, 0.3481], ["Ga", 0.1667, 0.8333, 0.3481], ["Ga", 0.0, 0.0, 0.3481], ["Ga", 0.1667, 0.3333, 0.3481], ["Ga", 0.3333, 0.6667, 0.3481], ["Ga", 0.3333, 0.1667, 0.3481], ["Ga", 0.5, 0.5, 0.3481], ["Ga", 0.6667, 0.8333, 0.3481], ["Ga", 0.5, 0.0, 0.3481], ["Ga", 0.6667, 0.3333, 0.3481], ["Ga", 0.8333, 0.6667, 0.3481], ["Ga", 0.8333, 0.1667, 0.3481], ["N", 0.1667, 0.6667, 0.3355], ["N", 0.3333, 1.0, 0.3355], ["N", 0.1667, 0.1667, 0.3355], ["N", 0.3333, 0.5, 0.3355], ["N", 0.5, 0.8333, 0.3355], ["N", 0.5, 0.3333, 0.3355], ["N", 0.6667, 0.6667, 0.3355], ["N", 0.8333, 1.0, 0.3355], ["N", 0.6667, 0.1667, 0.3355], ["N", 0.8333, 0.5, 0.3355], ["N", 0.0, 0.8333, 0.3355], ["N", 1.0, 0.3333, 0.3355], ["H", 0.3333, 1.0, 0.3154], ["H", 0.1667, 0.1667, 0.3154], ["H", 0.3333, 0.5, 0.3154], ["H", 0.5, 0.8333, 0.3154], ["H", 0.6667, 0.6667, 0.3154], ["H", 0.6667, 0.1667, 0.3154], ["H", 0.8333, 0.5, 0.3154], ["H", 0.0, 0.8333, 0.3154], ["H", 1.0, 0.3333, 0.3154], ["Ga", 0.9991, 0.4974, 0.9991], ["Ga", 0.1765, 0.839, 0.999], ["Ga", 0.0019, 0.0014, 0.0005], ["Ga", 0.1624, 0.3389, 0.9988], ["Ga", 0.3341, 0.6669, 0.9995], ["Ga", 0.3349, 0.1711, 0.0059], ["Ga", 0.5016, 0.5065, 0.9999], ["Ga", 0.6694, 0.8371, 0.9999], ["Ga", 0.5004, 0.0019, 0.0035], ["Ga", 0.6668, 0.3319, 0.9993], ["Ga", 0.8363, 0.6731, 0.9999], ["Ga", 0.8272, 0.1664, 0.9994], ["N", 0.1687, 0.6684, 0.0116], ["N", 0.335, 0.0056, 0.0144], ["N", 0.1674, 0.1725, 0.0118], ["N", 0.3323, 0.5013, 0.0128], ["N", 0.4992, 0.8336, 0.0129], ["N", 0.5026, 0.3396, 0.0118], ["N", 0.671, 0.6705, 0.0133], ["N", 0.8349, 0.0025, 0.0121], ["N", 0.665, 0.1687, 0.0149], ["N", 0.8331, 0.5028, 0.0108], ["N", 0.0078, 0.8358, 0.0123], ["N", 0.9937, 0.3296, 0.0131], ["Ga", 0.1672, 0.6666, 0.0505], ["Ga", 0.3331, 0.9992, 0.0525], ["Ga", 0.165, 0.168, 0.0514], ["Ga", 0.3329, 0.5003, 0.0509], ["Ga", 0.4998, 0.8323, 0.0513], ["Ga", 0.5025, 0.3361, 0.0514], ["Ga", 0.6677, 0.6675, 0.0512], ["Ga", 0.8327, 0.0006, 0.0508], ["Ga", 0.6675, 0.1674, 0.0521], ["Ga", 0.8338, 0.5006, 0.0503], ["Ga", 0.0012, 0.8331, 0.0508], ["Ga", 0.9985, 0.3324, 0.0509], ["N", 0.0, 0.5, 0.0638], ["N", 0.1667, 0.8333, 0.0638], ["N", 0.0, 0.0, 0.0638], ["N", 0.1667, 0.3333, 0.0638], ["N", 0.3333, 0.6667, 0.0638], ["N", 0.3333, 0.1667, 0.0638], ["N", 0.5, 0.5, 0.0638], ["N", 0.6667, 0.8333, 0.0638], ["N", 0.5, 0.0, 0.0638], ["N", 0.6667, 0.3333, 0.0638], ["N", 0.8333, 0.6667, 0.0638], ["N", 0.8333, 0.1667, 0.0638], ["Ga", 0.0, 0.5, 0.1023], ["Ga", 0.1667, 0.8333, 0.1023], ["Ga", 0.0, 0.0, 0.1023], ["Ga", 0.1667, 0.3333, 0.1023], ["Ga", 0.3333, 0.6667, 0.1023], ["Ga", 0.3333, 0.1667, 0.1023], ["Ga", 0.5, 0.5, 0.1023], ["Ga", 0.6667, 0.8333, 0.1023], ["Ga", 0.5, 0.0, 0.1023], ["Ga", 0.6667, 0.3333, 0.1023], ["Ga", 0.8333, 0.6667, 0.1023], ["Ga", 0.8333, 0.1667, 0.1023], ["N", 0.1667, 0.6667, 0.1149], ["N", 0.3333, 1.0, 0.1149], ["N", 0.1667, 0.1667, 0.1149], ["N", 0.3333, 0.5, 0.1149], ["N", 0.5, 0.8333, 0.1149], ["N", 0.5, 0.3333, 0.1149], ["N", 0.6667, 0.6667, 0.1149], ["N", 0.8333, 1.0, 0.1149], ["N", 0.6667, 0.1667, 0.1149], ["N", 0.8333, 0.5, 0.1149], ["N", 0.0, 0.8333, 0.1149], ["N", 1.0, 0.3333, 0.1149], ["Ga", 0.1667, 0.6667, 0.1535], ["Ga", 0.3333, 1.0, 0.1535], ["Ga", 0.1667, 0.1667, 0.1535], ["Ga", 0.3333, 0.5, 0.1535], ["Ga", 0.5, 0.8333, 0.1535], ["Ga", 0.5, 0.3333, 0.1535], ["Ga", 0.6667, 0.6667, 0.1535], ["Ga", 0.8333, 1.0, 0.1535], ["Ga", 0.6667, 0.1667, 0.1535], ["Ga", 0.8333, 0.5, 0.1535], ["Ga", 0.0, 0.8333, 0.1535], ["Ga", 1.0, 0.3333, 0.1535], ["N", 0.0, 0.5, 0.1661], ["N", 0.1667, 0.8333, 0.1661], ["N", 0.0, 0.0, 0.1661], ["N", 0.1667, 0.3333, 0.1661], ["N", 0.3333, 0.6667, 0.1661], ["N", 0.3333, 0.1667, 0.1661], ["N", 0.5, 0.5, 0.1661], ["N", 0.6667, 0.8333, 0.1661], ["N", 0.5, 0.0, 0.1661], ["N", 0.6667, 0.3333, 0.1661], ["N", 0.8333, 0.6667, 0.1661], ["N", 0.8333, 0.1667, 0.1661], ["Ga", 0.0, 0.5, 0.2047], ["Ga", 0.1667, 0.8333, 0.2047], ["Ga", 0.0, 0.0, 0.2047], ["Ga", 0.1667, 0.3333, 0.2047], ["Ga", 0.3333, 0.6667, 0.2047], ["Ga", 0.3333, 0.1667, 0.2047], ["Ga", 0.5, 0.5, 0.2047], ["Ga", 0.6667, 0.8333, 0.2047], ["Ga", 0.5, 0.0, 0.2047], ["Ga", 0.6667, 0.3333, 0.2047], ["Ga", 0.8333, 0.6667, 0.2047], ["Ga", 0.8333, 0.1667, 0.2047], ["N", 0.1667, 0.6667, 0.2173], ["N", 0.3333, 1.0, 0.2173], ["N", 0.1667, 0.1667, 0.2173], ["N", 0.3333, 0.5, 0.2173], ["N", 0.5, 0.8333, 0.2173], ["N", 0.5, 0.3333, 0.2173], ["N", 0.6667, 0.6667, 0.2173], ["N", 0.8333, 1.0, 0.2173], ["N", 0.6667, 0.1667, 0.2173], ["N", 0.8333, 0.5, 0.2173], ["N", 0.0, 0.8333, 0.2173], ["N", 1.0, 0.3333, 0.2173], ["H", 0.3333, 1.0, 0.2374], ["H", 0.1667, 0.1667, 0.2374], ["H", 0.3333, 0.5, 0.2374], ["H", 0.5, 0.8333, 0.2374], ["H", 0.6667, 0.6667, 0.2374], ["H", 0.6667, 0.1667, 0.2374], ["H", 0.8333, 0.5, 0.2374], ["H", 0.0, 0.8333, 0.2374], ["H", 1.0, 0.3333, 0.2374], ["O", 0.7346, 0.927, 0.6304], ["B", 0.472, 0.0916, 0.6936], ["B", 0.6317, 0.0855, 0.8821], ["B", 0.0595, 0.6056, 0.7997], ["O", 0.6281, 0.3583, 0.6994], ["O", 0.8896, 0.8501, 0.7893], ["O", 0.7244, 0.6615, 0.8635], ["O", 0.0216, 0.4912, 0.9642], ["B", 0.7754, 0.7766, 0.8056], ["B", 0.6288, 0.8222, 0.6148], ["O", 0.6879, 0.8316, 0.5903], ["O", 0.2478, 0.8755, 0.9653], ["O", 0.2862, 0.5442, 0.7142], ["O", 0.042, 0.4554, 0.7212], ["Ga", 0.1128, 0.3792, 0.8636], ["B", 0.4538, 0.0599, 0.6403], ["O", 0.6389, 0.3197, 0.5882], ["O", 0.2507, 0.171, 0.6023], ["O", 0.6363, 0.8006, 0.9647], ["O", 0.8219, 0.5201, 0.7656], ["O", 0.2897, 0.2661, 0.6449], ["O", 0.7813, 0.4316, 0.8751], ["O", 0.7749, 0.1547, 0.8842], ["O", 0.0519, 0.3739, 0.6374], ["Ga", 0.4482, 0.3612, 0.7516], ["O", 0.052, 0.6877, 0.7806], ["B", 0.319, 0.6545, 0.9352], ["O", 0.6386, 0.2736, 0.9649], ["O", 0.4014, 0.4979, 0.7577], ["B", 0.3685, 0.9467, 0.9517], ["O", 0.8203, 0.9468, 0.7552], ["O", 0.7405, 0.5827, 0.9235], ["B", 0.6986, 0.2863, 0.6972], ["O", 0.8278, 0.2809, 0.8318], ["B", 0.3327, 0.8664, 0.6755], ["O", 0.6114, 0.1455, 0.6934], ["B", 0.642, 0.1538, 0.9628], ["O", 0.2712, 0.457, 0.7969], ["O", 0.3635, 0.9287, 0.6266], ["O", 0.5558, 0.9603, 0.896], ["O", 0.7501, 0.1319, 0.9661], ["Ga", 0.4735, 0.6155, 0.7227], ["O", 0.6012, 0.1109, 0.6377], ["O", 0.4996, 0.0245, 0.9662], ["O", 0.1401, 0.0148, 0.7186], ["O", 0.0159, 0.4894, 0.5878], ["B", 0.8456, 0.7029, 0.7263], ["B", 0.1749, 0.4972, 0.73], ["O", 0.0648, 0.0384, 0.7634], ["O", 0.1019, 0.2637, 0.5884], ["O", 0.1528, 0.3682, 0.9641], ["B", 0.4477, 0.8875, 0.9116], ["O", 0.8126, 0.1899, 0.5905], ["O", 0.3997, 0.7482, 0.9173], ["O", 0.7067, 0.6283, 0.8055], ["O", 0.0999, 0.1964, 0.6728], ["B", 0.6343, 0.4387, 0.5987], ["Ga", 0.6896, 0.2891, 0.8487], ["B", 0.8683, 0.1089, 0.8772], ["O", 0.2866, 0.2005, 0.7394], ["O", 0.5059, 0.7287, 0.6252], ["O", 0.0122, 0.5565, 0.6818], ["O", 0.4258, 0.1677, 0.6299], ["B", 0.3553, 0.9281, 0.6003], ["B", 0.9402, 0.6456, 0.7638], ["O", 0.9771, 0.636, 0.8876], ["B", 0.2358, 0.2243, 0.6702], ["B", 0.9342, 0.8751, 0.9521], ["B", 0.1109, 0.1496, 0.6018], ["B", 0.1343, 0.647, 0.6706], ["B", 0.5288, 0.8045, 0.6827], ["O", 0.7304, 0.5161, 0.6173], ["O", 0.5855, 0.7771, 0.7421], ["O", 0.0261, 0.1062, 0.6278], ["B", 0.8178, 0.6571, 0.6121], ["O", 0.8964, 0.8366, 0.9268], ["O", 0.4087, 0.8147, 0.6856], ["O", 0.4023, 0.0156, 0.6692], ["O", 0.9462, 0.5112, 0.8141], ["O", 0.8684, 0.1045, 0.6604], ["O", 0.9514, 0.7367, 0.744], ["B", 0.0034, 0.1492, 0.6537], ["O", 0.3854, 0.6769, 0.9619], ["O", 0.5075, 0.5487, 0.965], ["O", 0.4876, 0.0164, 0.5864], ["O", 0.78, 0.7771, 0.7232], ["O", 0.8202, 0.9708, 0.8736], ["O", 0.0769, 0.3884, 0.8254], ["B", 0.9296, 0.5133, 0.8748], ["B", 0.8196, 0.6984, 0.9356], ["B", 0.9657, 0.4528, 0.7003], ["O", 0.5369, 0.3282, 0.7765], ["O", 0.6407, 0.3934, 0.8274], ["O", 0.8365, 0.3379, 0.6972], ["B", 0.1768, 0.4983, 0.638], ["O", 0.1853, 0.6109, 0.8039], ["O", 0.7975, 0.5838, 0.7112], ["B", 0.6611, 0.4821, 0.7108], ["O", 0.3893, 0.0849, 0.7131], ["Ga", 0.9917, 0.3356, 0.6039], ["O", 0.016, 0.0139, 0.5877], ["O", 0.3822, 0.9483, 0.9256], ["B", 0.1498, 0.0766, 0.7423], ["O", 0.6439, 0.9256, 0.6733], ["O", 0.3071, 0.2096, 0.6896], ["O", 0.0045, 0.4711, 0.86], ["O", 0.1783, 0.4811, 0.7571], ["O", 0.2793, 0.5184, 0.8729], ["O", 0.5665, 0.1357, 0.8672], ["O", 0.5372, 0.6941, 0.6893], ["O", 0.5467, 0.4771, 0.5879], ["O", 0.3858, 0.6926, 0.5863], ["B", 0.2821, 0.1232, 0.7123], ["Ga", 0.7943, 0.5999, 0.8882], ["B", 0.2858, 0.4816, 0.7703], ["O", 0.2053, 0.6075, 0.6537], ["B", 0.1804, 0.4873, 0.809], ["O", 0.5044, 0.7161, 0.8661], ["B", 0.3857, 0.6442, 0.6106], ["O", 0.8534, 0.7579, 0.6306], ["O", 0.0068, 0.9931, 0.9648], ["O", 0.1931, 0.5428, 0.9324], ["B", 0.5196, 0.6754, 0.962], ["Ga", 0.6452, 0.1675, 0.605], ["O", 0.235, 0.8563, 0.5868], ["O", 0.4379, 0.4914, 0.8463], ["Ga", 0.892, 0.9184, 0.615], ["O", 0.7314, 0.839, 0.8225], ["B", 0.9254, 0.9443, 0.7691], ["B", 0.1175, 0.4608, 0.9539], ["Ga", 0.6967, 0.4537, 0.7917], ["B", 0.4104, 0.5779, 0.8615], ["Ga", 0.6893, 0.8161, 0.8575], ["B", 0.9502, 0.4059, 0.8304], ["O", 0.8625, 0.7293, 0.9637], ["O", 0.1926, 0.79, 0.6735], ["O", 0.0084, 0.2065, 0.876], ["O", 0.2792, 0.521, 0.6197], ["B", 0.724, 0.8341, 0.7406], ["O", 0.8669, 0.7015, 0.587], ["Ga", 0.6098, 0.5374, 0.8365], ["B", 0.7436, 0.9873, 0.6561], ["B", 0.3249, 0.2005, 0.6266], ["O", 0.5515, 0.4867, 0.7231]]}, "definitions": "The barrier for holes is the channel's valence edge less the insulator's, and that for electrons is the insulator's conduction edge less the channel's. By our own rule, the glass's valence edge passes over one filled level for every 20 anions, which in oxides usually puts it 0.2 to 0.7 eV under the highest, and with nitrogen can put it further. Its conduction edge passes over up to as many empty levels that are spread over fewer than ten atoms.", "run_times": ["r²SCAN and HSE06 on the channel's crystal (4 atoms): 11 s on 16 vCPUs (Intel Xeon).", "melt, quench and vibrations of the glass with PET-MAD, 6 runs (125 atoms): 2,981 to 3,086 s each on 4 vCPUs (AMD EPYC).", "r²SCAN relaxation of the glass in the DFT code, 6 runs (125 atoms): 548 to 1,232 s each on 16 vCPUs (AMD EPYC, Intel Xeon).", "levels of the glass in the DFT code, once with HSE06 and twice with dielectric-dependent PBE0, 6 runs (125 atoms): 271 to 444 s each on 16 vCPUs (AMD EPYC).", "melt and quench of the insulator on the channel with PET-MAD, 10 runs (312 atoms): 789 to 1,747 s each on 16 vCPUs (AMD EPYC, Intel Xeon).", "r²SCAN relaxation of the stack in the DFT code, 10 runs (402 atoms): 391 to 982 s each on 16 vCPUs (AMD EPYC, Intel Xeon)."]}